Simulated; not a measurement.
{"series": "The ions of Si(NMe2)₄₋ₙ(OH)ₙ, in the gas", "what_changes": "the number of NMe2 ligands that OH replaces, n", "about": "These values are gathered from the members' own records, and the series may have further members that aren't given here. A pair of members is compared in the methods that have both. The methods disagree on it if two put it in opposite orders, each by more than any stated margin, and it's otherwise too close to tell if one is within that margin. Signs are counted likewise. A percentage is null where the mean size is within the margin. Agreement between methods doesn't show that they're right.", "quantities": [{"quantity": "the vertical ionisation energy, in eV", "methods_and_checks": ["Single points in PySCF, in a triple-zeta basis with diffuse functions (quadruple zeta for CCSD(T)), on ωB97X-D3(BJ) structures, with a shared spin–orbit shift and, unless the value is vertical, zero-point energy. A member may never have been made. The check that follows covers only the members that are marked as within it. On 58 measured vertical ionisation energies of main-group molecules (all closed-shell, and mostly halides, hydrides and organics), ωB97M-V is off by a mean of 0.14 eV (1.3%), which passes the limit of 3% that was set beforehand, as do its trends."], "members": [{"member": "Si(NMe2)4", "ωB97M-V": 7.78, "PBE0-D3(BJ)": 7.23, "r²SCAN-D4": 6.87, "B2GP-PLYP-D3(BJ)": 7.41}, {"member": "Si(NMe2)3(OH)", "ωB97M-V": 8.01, "PBE0-D3(BJ)": 7.53, "r²SCAN-D4": 7.19, "B2GP-PLYP-D3(BJ)": 7.82}, {"member": "Si(OH)4", "note": "ωB97M-V is 0.36 eV from CCSD(T) for this value, so the main value is unsure.", "ωB97M-V": 11.82, "PBE0-D3(BJ)": 11.38, "r²SCAN-D4": 10.93, "B2GP-PLYP-D3(BJ)": 11.8, "CCSD(T)": 12.19}], "agreement": {"margin": 0.05, "all methods": {"on_each_member's_sign": {"agree": 3, "disagree": 0}, "on_each_pair's_order": {"agree": 3, "disagree": 0}}, "PBE0-D3(BJ) against ωB97M-V": {"on_each_member's_sign": {"agree": 3, "disagree": 0}, "on_each_pair's_order": {"agree": 3, "disagree": 0}, "mean_difference": -0.49, "mean_absolute_difference_as_percent_of_the_mean_size": 5.3, "mean_absolute_difference_in_changes_between_members_as_percent_of_their_mean_size": 2.7}, "r²SCAN-D4 against ωB97M-V": {"on_each_member's_sign": {"agree": 3, "disagree": 0}, "on_each_pair's_order": {"agree": 3, "disagree": 0}, "mean_difference": -0.873, "mean_absolute_difference_as_percent_of_the_mean_size": 9.5, "mean_absolute_difference_in_changes_between_members_as_percent_of_their_mean_size": 2.2}, "B2GP-PLYP-D3(BJ) against ωB97M-V": {"on_each_member's_sign": {"agree": 3, "disagree": 0}, "on_each_pair's_order": {"agree": 3, "disagree": 0}, "mean_difference": -0.193, "mean_absolute_difference_as_percent_of_the_mean_size": 2.1, "mean_absolute_difference_in_changes_between_members_as_percent_of_their_mean_size": 8.7}}}, {"quantity": "the adiabatic ionisation energy, in eV", "methods_and_checks": ["Single points in PySCF, in a triple-zeta basis with diffuse functions (quadruple zeta for CCSD(T)), on ωB97X-D3(BJ) structures, with a shared spin–orbit shift and, unless the value is vertical, zero-point energy. A member may never have been made. Each ion has the lowest form that any start reached. Other isomers weren't searched for, and may lie lower. The check that follows covers only the members that are marked as within it. On 34 measured adiabatic ionisation energies of main-group molecules (mostly small hydrides, halides and alkyls, and none of Ga, In, Sn or Zn), ωB97M-V is off by a mean of 0.16 eV (1.6%), which passes the limit of 3% that was set beforehand, as do its trends."], "members": [{"member": "Si(NMe2)4", "ωB97M-V": 7.28, "PBE0-D3(BJ)": 6.97, "r²SCAN-D4": 6.76, "B2GP-PLYP-D3(BJ)": 7.11}, {"member": "Si(NMe2)3(OH)", "ωB97M-V": 7.33, "PBE0-D3(BJ)": 7.01, "r²SCAN-D4": 6.79, "B2GP-PLYP-D3(BJ)": 7.16}, {"member": "Si(OH)4", "ωB97M-V": 10.94, "PBE0-D3(BJ)": 10.71, "r²SCAN-D4": 10.52, "B2GP-PLYP-D3(BJ)": 11.01, "CCSD(T)": 11.19}], "agreement": {"margin": 0.05, "all methods": {"on_each_member's_sign": {"agree": 3, "disagree": 0}, "on_each_pair's_order": {"agree": 2, "disagree": 0, "too_close_to_tell": 1}}, "PBE0-D3(BJ) against ωB97M-V": {"on_each_member's_sign": {"agree": 3, "disagree": 0}, "on_each_pair's_order": {"agree": 2, "disagree": 0, "too_close_to_tell": 1}, "mean_difference": -0.287, "mean_absolute_difference_as_percent_of_the_mean_size": 3.4, "mean_absolute_difference_in_changes_between_members_as_percent_of_their_mean_size": 2.5}, "r²SCAN-D4 against ωB97M-V": {"on_each_member's_sign": {"agree": 3, "disagree": 0}, "on_each_pair's_order": {"agree": 2, "disagree": 0, "too_close_to_tell": 1}, "mean_difference": -0.493, "mean_absolute_difference_as_percent_of_the_mean_size": 5.8, "mean_absolute_difference_in_changes_between_members_as_percent_of_their_mean_size": 3.3}, "B2GP-PLYP-D3(BJ) against ωB97M-V": {"on_each_member's_sign": {"agree": 3, "disagree": 0}, "on_each_pair's_order": {"agree": 2, "disagree": 0, "too_close_to_tell": 1}, "mean_difference": -0.09, "mean_absolute_difference_as_percent_of_the_mean_size": 1.6, "mean_absolute_difference_in_changes_between_members_as_percent_of_their_mean_size": 6.6}}}, {"quantity": "the peak of the total cross section for ionisation by electrons, in Å²", "methods_and_checks": ["The binary-encounter-Bethe (BEB) model, on PySCF's Hartree–Fock orbitals with its threshold moved to DFT's ionisation energy, or on G₀W₀'s levels from ωB97X-D3(BJ). Both have core potentials beyond Ne. On 13 measured peak cross sections of main-group molecules (etchants, CO2 and halides of Si, Ga, Ge and Sn), BEB on Hartree–Fock's levels is off by a mean of 1.54 Å² (20.6%), and it misses the limits that were set beforehand (20% in values, 50% in their differences, and 85% of those with the right sign). On those 13, BEB on G₀W₀'s levels is off by 22.7%, and misses the limits too. On 7 more (alcohols, oxides of nitrogen and C2H2), which are too few to judge, the two are off by 12.5% and 20.6%, or 16.1% and 19.5% with a rough value for SiMe4."], "members": [{"member": "Si(NMe2)4", "BEB on Hartree–Fock's levels": 33.5, "BEB on G₀W₀'s levels": 38.3}, {"member": "Si(NMe2)3(OH)", "BEB on Hartree–Fock's levels": 27.2, "BEB on G₀W₀'s levels": 31.0}, {"member": "Si(OH)4", "BEB on Hartree–Fock's levels": 9.26, "BEB on G₀W₀'s levels": 10.3}], "agreement": {"BEB on G₀W₀'s levels against BEB on Hartree–Fock's levels": {"on_each_member's_sign": {"agree": 3, "disagree": 0}, "on_each_pair's_order": {"agree": 3, "disagree": 0}, "mean_difference": 3.21, "mean_absolute_difference_as_percent_of_the_mean_size": 13.8, "mean_absolute_difference_in_changes_between_members_as_percent_of_their_mean_size": 15.5}}}, {"quantity": "the mean static electronic polarisability, in Å³", "methods_and_checks": ["ωB97M-V without its VV10 term, in PySCF, with all electrons in x2c-TZVPPall and diffuse functions. The polarisability is the electronic part alone, from the dipole in small static fields. The check that follows covers only the members that are marked as within it. On 16 measured polarisabilities (of hydrides, halides, three metallocenes and OsO4), ωB97M-V is off by a mean of 0.31 Å³ (3.6%), which passes the limit of 6% that was set beforehand, as do its trends."], "members": [{"member": "Si(NMe2)4", "ωB97M-V": 23.6}, {"member": "Si(NMe2)3(OH)", "ωB97M-V": 19.2}, {"member": "Si(OH)4", "ωB97M-V": 5.89}]}]}